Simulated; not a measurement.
{"formula": "RbAsF6", "space_group": "R-3m", "property": "effective masses", "method": {"name": "r²SCAN without spin–orbit coupling or phonons, as the bare bands' conductivity masses, averaged over each edge's carriers at 300 K", "program": "The DFT code and BoltzTraP2 26.3.1", "known_error": "We have no test on bands as narrow as its holes', whose masses depend strongly on the functional, and whose real carriers often hop as small polarons, while in our tests the electrons' masses of 12 semiconductors were 8% off HSE06's."}, "notes": ["A carrier's mass is the harmonic mean over directions.", "The distance to the next band is the least at one k-point, among the states within 0.1 eV of the edge.", "Spin–orbit coupling splits a degenerate valence top, and can make the holes' density-of-states mass lighter.", "Coordinates of k are in the reciprocal axes of the conventional cell.", "The remaining notes are on the crystal's structure and ground state.", "The gap of a halide in r²SCAN is typically 25 to 35% too narrow, by our tests."], "caution": "The crystal's structure or ground state is in some doubt; see the notes after the results.", "structure": {"cell": {"a": 5.432, "c": 14.852}, "sites": [["Rb", "3a", 0, 0, 0], ["As", "3b", 0, 0, 0.5], ["F", "18h", 0.1509, 0.8491, 0.4322]], "relaxed_in": "r²SCAN", "starting_structure": "a calculated one from the Alexandria database"}, "values": {"electron_mass_mₑ": 0.91, "electron_masses_by_direction_mₑ": {"in the ab plane": 0.86, "along c": 1.0}, "electron_density_of_states_mass_mₑ": 0.88, "effective_density_of_conduction_states_at_300_K_per_cm3": 2.1e+19, "conduction_bottom_at": "Γ", "distance_to_the_next_conduction_band_eV": 3.68, "hole_mass_mₑ": 7.8, "hole_masses_by_direction_mₑ": {"in the ab plane": 8.9, "along c": 6.3}, "hole_density_of_states_mass_mₑ": 15, "effective_density_of_valence_states_at_300_K_per_cm3": 1.5e+21, "valence_top_at": "zone-boundary point k = (0, 0, 1.5)", "distance_to_the_next_valence_band_eV": 0.0}, "ground_state": {"method": "r²SCAN", "program": "dft", "energy_above_hull_meV_per_atom": 14, "magnetic_order": "none"}, "notes_on_the_results": {"notes": ["Two bands meet at the valence top, to within 5 meV.", "The remaining notes are on the crystal's structure and ground state.", "The crystal lies 14 meV per atom above another structure of this formula, one from the Materials Project in space group R-3."]}, "run_times": {"this_property": ["r²SCAN single point with band energies, 2 runs (8 atoms, 108 k-points): 9 s (bands at 64 k-points) and 11 s (bands at 49 k-points) on 4 vCPUs (Intel Xeon).", "r²SCAN single point with band energies, 3 runs (8 atoms, 108 k-points): from 8 s to 13 s (both of those: bands at 320 k-points) on 16 vCPUs (Intel Xeon), summing to 33 s.", "BoltzTraP2, band interpolation and Boltzmann transport (8 atoms, 4 bands, 359 irreducible k-points): 5 s on 4 vCPUs (Intel Xeon).", "Together these used 10 vCPU-minutes."]}}